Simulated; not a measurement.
{"formula": "Sr2EuSbBr3", "space_group": "P4/mmm", "property": "band gap", "method": {"name": "HSE06, without phonons or spin–orbit coupling, but for the values that name the coupling", "program": "our DFT code", "known_error": "In our tests on three rock-salt chalcogenides of divalent europium, HSE06's gap was 1 to 1.5 eV narrower than the measured one, and we have no test on its other compounds."}, "notes": ["Whether the gap is direct is judged in the zone of the magnetic cell, which is twice as large as the crystal's primitive cell and folds its bands.", "With divalent europium this gap depends on the code: VASP's is usually about 0.3 eV narrower than our DFT code's.", "That is with the moments along c, and is only an estimate, since a magnet's band edges may be other states in the two methods.", "The remaining notes are on the crystal's structure and ground state.", "r²SCAN can make the volume of a compound of divalent Eu 5% too small.", "r²SCAN puts europium's filled 4f states too high, so the real gap may be much wider than r²SCAN's.", "r²SCAN+rVV10 can choose the wrong magnetic order, or give one to a crystal that really has none."], "values": {"band_gap_eV": 1.82, "gap_type": "direct", "least_direct_gap_eV": 1.82, "band_gap_with_spin_orbit_eV": 1.59}, "structure": {"cell": {"a": 6.363, "c": 6.333}, "sites": [["Sr", "2e", 0, 0.5, 0.5], ["Eu", "1a", 0, 0, 0], ["Sb", "1b", 0, 0, 0.5], ["Br", "1d", 0.5, 0.5, 0.5], ["Br", "2f", 0, 0.5, 0]], "relaxed_in": "r²SCAN+rVV10", "starting_structure": "a calculated one from the Open Quantum Materials Database"}, "ground_state": {"method": "r²SCAN+rVV10", "program": "our DFT code", "energy_above_hull_meV_per_atom": 42, "band_gap_eV": 0.61, "band_gap_with_spin_orbit_eV": 0.38, "magnetic_order": "antiferromagnetic"}, "notes_on_the_results": {"notes": ["The gap with spin–orbit coupling is HSE06's, less the 0.23 eV that the coupling takes from the gap in r²SCAN+rVV10 on this structure."]}, "run_times": {"this_property": ["Our DFT code, HSE06 single point with band energies (14 atoms, 18 k-points, bands at 4 k-points, spin-polarised): 50 s on 16 vCPUs (Intel Xeon)."]}}